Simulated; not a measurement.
{"formula": "BaCuAl2", "space_group": "R3m", "property": "magnetic moments under pressure", "method": {"name": "r²SCAN, from cells of slightly less and more volume with the shape and atoms relaxed, at 0 K", "program": "dft", "known_error": "In our tests of r²SCAN on three strongly magnetic metals, the net moment's fall with pressure was within 12% of the measured one in two of them, but three times too small in YFe₂, and in 29 crystals whose d ln m/d ln V was 1 or more, another meta-GGA found no magnetic order in half, and typically differed by a factor of two in the rest."}, "caution": "The crystal's structure or ground state is in some doubt; see the notes after the results.", "values": {"log_moment_slope_with_log_volume": -1.4, "hydrostatic_bulk_modulus_GPa": 48.3}, "structure": {"cell": {"a": 4.32, "c": 18.508}, "sites": [["Ba", "3a", 0, 0, 0], ["Cu", "3a", 0, 0, 0.18], ["Al", "3a", 0, 0, 0.5233], ["Al", "3a", 0, 0, 0.804]], "relaxed_in": "r²SCAN", "starting_structure": "a calculated one from the Alexandria database"}, "ground_state": {"method": "r²SCAN", "program": "dft", "energy_above_hull_meV_per_atom": 69, "magnetic_order": "ferromagnetic", "kind_of_order_is_decided_in_this_method": false}, "notes_on_the_results": {"notes": ["With 2% less and more volume (steps of 0.02 in ln V), and the shape and atoms relaxed, in the same magnetic order, the pressure changes by +1.00 and −0.93 GPa, which is a bulk modulus of 48.3 GPa. Each 1% of volume changes a by 0.26% and c by 0.47%.", "The integral of the spin density's size, which is 0.09 μB per atom, changes by +2.97% when squeezed and by −2.64% when stretched, so d ln m/d ln V is −1.40. The net moment changes by +0.012 and −0.011 μB per formula unit.", "The remaining notes are on the crystal's structure and ground state.", "The crystal lies 69 meV per atom above another structure of this formula, one built by analogy with a form of MgCuAl₂, in space group Cmcm.", "The magnetic order is undecided, since no order with opposed spins was tried. DFT often gives a metal weak moments that the real one lacks, so this one's may not be real."]}, "run_times": {"this_property": ["r²SCAN relaxation in a fixed cell, 5 runs (4 atoms, 2,560 k-points, spin-polarised): from 9 s (1 step) to 72 s (4 steps) on 16 vCPUs, summing to 3.2 min."]}}